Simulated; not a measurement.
{"formula": "Ca5Pd3", "space_group": "I4/mcm", "property": "optical response and colour of a metal", "method": {"name": "r²SCAN", "program": "dft", "known_error": "In our tests on 21 metals, its reflectance near 633 nm missed the measured one by 4 percentage points in the median, but by 19 to 28 in copper, TiN and AuAl₂, and in an earlier test by 38 in VN."}, "notes": ["The spectrum is that of independent particles, without local fields or spin–orbit coupling. The free electrons' damping isn't calculated, but taken as 0.1 eV. The transitions between bands are smeared by 0.1 eV, and their lifetimes, which would smooth peaks and dips, are left out.", "A reflectance is a flat surface's at normal incidence, and the colour is that of its mirror reflection in daylight. They and ε are means over polarisations. The film is free-standing and has that mean ε, and the sunlight is AM1.5G. The sphere is far smaller than the wavelength, and a value for a range is a mean over photon energy.", "The lowest plasmon is taken as the first energy at which ε₁ rises through zero with an ε₂ under 2, or under 5 if that zero is sharp. The strongest peak of energy loss can lie far higher. Over 8 eV ε₁ often grazes zero, so the plasmon can be many eV wide, and another zero could have counted. Its energy hasn't been tested against measurement."], "caution": "The crystal's structure or ground state is in some doubt; see the notes after the results.", "structure": {"cell": {"a": 7.65, "c": 14.286}, "sites": [["Ca", "4c", 0, 0, 0], ["Ca", "16l", 0.1712, 0.6712, 0.1422], ["Pd", "4a", 0, 0, 0.25], ["Pd", "8h", 0.3744, 0.8744, 0]], "relaxed_in": "r²SCAN", "starting_structure": "a guess, made by putting other elements into another crystal's structure, and relaxing or resizing it with learned potentials"}, "values": {"unscreened_plasma_energy_of_free_electrons_eV": 2.47, "least_unscreened_plasma_energy_over_polarisations_eV": 2.27, "polarisation_of_plasmon_and_onset": "along c", "lowest_plasmon_eV": 9.48, "interband_onset_eV": null, "reflectance_percent": {"450 nm": 48, "550 nm": 52, "633 nm": 63, "650 nm": 63}, "permittivity_at_633_nm": {"ε1": -7.9, "ε2": 11}, "interband_ε2": {"0.5 eV": 76, "0.75 eV": 46, "1 eV": 29, "1.25 eV": 19, "1.5 eV": 17, "2 eV": 9.6, "3 eV": 5.9, "5 eV": 3.1}, "plasmonic_quality_−ε1/ε2_at_633_nm": 0.75, "colour_CIELAB": {"L*": 78, "a*": 6, "b*": 7, "C*": 9}, "sunlight_absorbed_by_an_opaque_piece_percent": 40, "daylight_through_a_10_nm_film_percent": 45, "width_of_hyperbolic_range_eV": 0.0, "absorption_of_a_small_sphere_in_water_um2_per_um3": {"400 to 700 nm": 34, "700 to 1350 nm": 7.0}, "mean_interband_ε2_from_800_to_2500_nm": 33}, "ground_state": {"method": "r²SCAN", "program": "dft", "energy_above_hull_meV_per_atom": 12, "magnetic_order": "none"}, "notes_on_the_results": {"notes": ["The free electrons' plasma energy is 2.47 eV (2.3 across c and 2.8 along c). The plasmon is given for light polarised along c, where the crystal conducts best. With the transitions between bands, the lowest plasmon lies at 9.48 eV, where that polarisation's ε₁ rises through zero and ε₂, with the free electrons' part, is 0.57.", "Up to 8 eV, the mean ε₂ of the transitions between bands has a local peak of 6.0 at 4.0 eV. For light polarised along c, the ε₂ of the transitions between bands is already over 1 at 0.3 eV, the lowest energy that is looked at, so no onset is given. A clear window, in which it stays under 1 just above the plasmon, is looked for only where the plasmon lies under 5 eV.", "At 633 nm, depending on the polarisation, it reflects 62% across c and 65% along c, a contrast of 3 points.", "The absorption of a small sphere of it in water has no strong, clear peak between 0.5 and 5 eV, but rises to 122 μm² per μm³ by 5 eV. The sphere's plasmon needs ε₁ near −3.5 and a small ε₂.", "The remaining notes are on the crystal's structure and ground state.", "Learned potentials relaxed some other structures of this formula and put them higher, and DFT didn't calculate them, so one may still be lower."]}, "run_times": {"this_property": ["r²SCAN single point with independent-particle optics (16 atoms, 147 k-points, 301 bands, k·p interpolation between the k-points): 5.3 min on 4 vCPUs (Intel Xeon)."]}}